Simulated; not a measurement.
{"material": "amorphous SiO₂/largely crystalline HfO₂ with an oxide layer of 75% B and 25% P", "family": "dipole layers between amorphous silica and largely crystalline hafnia", "design": {"dopant": "P", "codopant": "B", "share": 75}, "added_cations_1e14_per_cm2": {"B": 5.44, "P": 1.81}, "method": "Learned potentials made this structure. NEP89 quenched the two films, and PET-MAD relaxed them, and then, with every mass set to 25 u, melted the middle of the stack at 5000 K, held it at 3200 K for 4.5 ps, cooled it to 1400 K in 9 ps and then to 100 K, and relaxed it. r²SCAN at 500 eV (PAW, Γ point, dipole correction) then relaxed it for up to 12 steps, towards 0.12 eV/Å. Atoms tagged 0 stayed where the potentials put them, and those tagged 2 moved as one body. The undoped stacks' and crystalline oxides' values were calculated beforehand in the DFT code, with the same PAW files. A threshold shift is the vacuum step of a blank, which is the same stack with a layer of HfO₂, less this stack's. In trials with P alone, no chain of bonds joined the silica to the hafnia in 3 of 16 cells. The shift of such a cell is that of two separate faces with the oxide between them, and not of a bonded gate stack.", "check_against_measurements": "This method missed its check: for six elements, differences between mean shifts were 0.32 V off, where 0.25 was allowed and predicting no change gives 0.44. That supports a large change's direction, and not its size. The other quantities are unchecked. No measured shift was compared for B. No measured shift was compared for P.", "limits": "There is no silicon channel, gate metal or fixed charge, and the layer was put at the interface by hand. The potentials have no explicit long-range electrostatics. PET-MAD's energies favour large dipoles more than r²SCAN's do, so it probably exaggerates differences between layers. The slab's free faces can set its gap. The melt's height is fixed by an assumed volume for each oxide, which the added thickness mostly repeats.", "note": "This is one small glass. Its step scatters from glass to glass by 0.6 to 1.2 V, depending on the layer, so only the mean of many is a prediction. A state's shares are as the DFT code divides it among the atoms, and another division would give other shares.", "zero_of_the_shifts": "The blank only adds HfO₂ to HfO₂, which should shift nothing, yet its vacuum step lies 0.26 ± 0.05 V from that of the stack with no layer, for an unknown cause. So the zero of these shifts is unsure by about that much, and those from the blank were mostly more negative than the measured ones.", "threshold_shift_of_all_cells_V": {"mean": -0.31, "standard_error": 0.099, "cells": 124, "mean_from_the_stack_with_no_layer": -0.061}, "left_out_of_the_mean_because": "the gap was under 0.2 eV", "r2SCAN": {"vacuum_step_hafnia_less_silica_eV": -4.277, "slab_gap_eV": 0.028, "highest_filled_state_shares": {"O": 0.96, "Si": 0.04, "Hf": 0.0, "B": 0.0, "P": 0.0}, "lowest_empty_state_shares": {"O": 0.4, "Si": 0.0, "Hf": 0.6, "B": 0.0, "P": 0.0}, "threshold_shift_V": 2.633, "largest_force_left_eV_per_angstrom": 0.05, "dopants": {"B": {"effective_coordination_number": 2.96, "oxygen_bond_angstrom": 1.372, "share_of_its_oxygens_on_Si": 0.35, "share_of_its_oxygens_on_Hf": 0.59}, "P": {"effective_coordination_number": 3.95, "oxygen_bond_angstrom": 1.531, "share_of_its_oxygens_on_Si": 0.14, "share_of_its_oxygens_on_Hf": 0.57}}, "Si_O_Si_bridges": 43, "oxygens_on_one_Si": 10, "O_O_bonds": 0}, "structure_from_the_learned_potentials": {"cell_angstrom": [10.5, 10.5, 29.0], "elements": "O Si Si O O Si Si O O Si O O Si O O O O O Si O O O O O O O O O Si O O Si O O O Si Si O O O Si O O O Si O O Si O O Si Si Si O Si O O O O Si O O Si Si Si O Si Si O O O O O O Hf O Hf Hf O O O O Hf Hf O Hf O O O O O O Hf Hf O O Hf Hf O O Hf O O Hf Hf O O O O Hf Hf O O Hf O O Hf O O O O O Hf O O Hf O Hf O Hf O O O O Hf O O O Hf O O O O Hf O O O O B B O B B O P O P B O O O B O O O O", "tags": "0111010000010110100011110101010100000000111101111010001110010101110110011122112221212211122212112211221222211112112111221212121112222212112211211111111111111111111111", "positions_angstrom": [[0.079, 10.281, 7.672], [7.622, 4.217, 14.607], [7.883, 6.013, 11.968], [0.734, 3.448, 9.758], [1.404, 2.57, 7.468], [5.364, 6.39, 10.449], [5.028, 10.358, 7.037], [2.867, 2.865, 5.358], [10.083, 4.404, 7.692], [9.795, 4.608, 6.081], [2.537, 8.238, 8.441], [6.502, 5.54, 11.254], [1.362, 2.436, 5.847], [6.975, 2.575, 11.887], [4.97, 1.484, 10.725], [9.0, 10.304, 5.513], [7.968, 7.657, 11.634], [5.268, 10.115, 8.616], [1.043, 3.939, 8.268], [8.203, 4.44, 5.729], [8.621, 9.199, 9.399], [4.322, 7.08, 11.516], [9.462, 2.668, 11.604], [0.764, 8.737, 10.308], [4.459, 1.349, 6.733], [2.266, 8.666, 12.499], [0.972, 0.906, 5.457], [4.085, 9.618, 10.989], [0.024, 10.211, 6.035], [1.117, 4.539, 12.098], [4.045, 9.175, 6.504], [5.365, 2.412, 12.005], [6.815, 3.069, 7.512], [0.403, 8.743, 5.514], [2.076, 5.134, 7.874], [9.358, 0.05, 8.725], [3.682, 5.298, 8.095], [0.218, 3.483, 5.32], [10.279, 6.094, 5.631], [7.656, 1.917, 5.394], [3.809, 8.497, 12.09], [0.293, 7.056, 12.365], [7.803, 5.483, 13.559], [10.28, 9.654, 12.593], [0.621, 7.326, 6.254], [4.366, 5.464, 9.573], [6.007, 1.471, 15.683], [5.241, 10.457, 10.219], [6.646, 9.899, 10.843], [2.228, 7.192, 6.043], [0.757, 8.539, 11.931], [4.264, 2.882, 6.204], [7.805, 0.562, 6.258], [8.265, 0.832, 7.804], [8.347, 2.166, 12.606], [4.568, 3.767, 12.293], [6.276, 7.558, 9.688], [6.435, 10.212, 6.254], [4.238, 3.925, 7.462], [0.309, 5.735, 11.404], [4.31, 6.599, 7.342], [9.215, 5.392, 11.275], [3.308, 7.849, 7.052], [0.195, 2.225, 10.677], [1.143, 7.659, 9.133], [10.107, 0.952, 9.866], [7.058, 3.302, 5.942], [7.429, 8.557, 10.341], [1.039, 6.254, 10.022], [5.545, 3.432, 5.325], [0.199, 7.421, 7.838], [8.467, 2.961, 14.021], [9.824, 7.279, 20.003], [1.409, 2.133, 11.776], [4.222, 3.797, 22.154], [0.34, 3.8, 23.629], [5.822, 9.214, 19.566], [3.48, 7.65, 17.958], [5.638, 5.552, 21.671], [3.108, 5.546, 21.866], [2.782, 0.295, 23.677], [4.162, 5.572, 18.119], [6.886, 2.046, 23.255], [0.599, 5.557, 19.59], [8.359, 5.547, 21.866], [6.887, 9.045, 23.255], [5.052, 8.844, 17.878], [2.607, 9.519, 18.511], [9.812, 5.476, 18.025], [8.031, 7.295, 23.678], [5.591, 3.8, 23.626], [5.635, 2.05, 21.669], [3.417, 3.557, 17.916], [1.637, 9.044, 23.256], [7.34, 1.875, 17.646], [9.833, 3.782, 20.011], [1.636, 5.546, 23.257], [4.223, 7.297, 22.156], [10.063, 9.123, 18.05], [6.372, 8.435, 15.161], [1.636, 2.046, 23.254], [0.341, 0.299, 23.628], [8.015, 4.328, 16.182], [9.474, 3.797, 22.154], [9.473, 7.298, 22.155], [0.34, 7.301, 23.631], [0.386, 2.05, 21.671], [9.808, 2.046, 18.056], [9.797, 0.329, 20.001], [8.775, 7.311, 18.165], [5.618, 5.514, 19.524], [3.109, 9.046, 21.866], [3.526, 3.83, 16.011], [8.625, 3.764, 18.059], [8.032, 0.295, 23.677], [1.695, 3.958, 18.966], [8.593, 0.144, 18.351], [4.488, 3.694, 19.938], [2.781, 7.293, 23.679], [3.108, 2.048, 21.865], [7.665, 8.829, 18.882], [8.358, 9.047, 21.866], [3.861, 4.444, 14.116], [2.782, 3.796, 23.68], [1.85, 7.182, 19.36], [9.472, 0.297, 22.153], [4.298, 0.346, 19.865], [5.95, 2.147, 19.614], [7.064, 3.793, 19.404], [4.222, 0.297, 22.154], [5.59, 0.301, 23.627], [0.388, 5.551, 21.672], [8.359, 2.048, 21.865], [5.59, 7.3, 23.63], [0.841, 9.029, 19.594], [0.387, 9.05, 21.67], [5.259, 1.582, 13.473], [1.858, 6.833, 16.717], [6.887, 5.546, 23.256], [5.637, 9.05, 21.672], [4.699, 7.364, 19.976], [7.171, 6.231, 18.595], [8.033, 3.796, 23.679], [0.716, 2.063, 19.554], [6.014, 3.602, 14.576], [2.579, 1.62, 18.489], [5.086, 2.275, 17.733], [1.801, 0.327, 20.181], [6.156, 1.886, 16.95], [1.634, 3.305, 12.496], [4.613, 8.645, 13.537], [2.892, 0.339, 19.202], [5.76, 2.186, 14.561], [7.955, 10.018, 16.367], [5.006, 7.723, 14.727], [6.994, 0.464, 19.719], [7.874, 8.791, 15.489], [9.124, 9.945, 13.232], [4.005, 7.858, 15.85], [2.453, 5.988, 14.412], [2.351, 3.289, 13.626], [2.196, 6.474, 15.548], [8.446, 0.593, 13.039], [8.621, 9.0, 14.152], [5.18, 6.278, 14.328], [8.464, 7.56, 16.154]]}, "structure_after_r2SCAN": {"cell_angstrom": [10.5, 10.5, 29.0], "elements": "O Si Si O O Si Si O O Si O O Si O O O O O Si O O O O O O O O O Si O O Si O O O Si Si O O O Si O O O Si O O Si O O Si Si Si O Si O O O O Si O O Si Si Si O Si Si O O O O O O Hf O Hf Hf O O O O Hf Hf O Hf O O O O O O Hf Hf O O Hf Hf O O Hf O O Hf Hf O O O O Hf Hf O O Hf O O Hf O O O O O Hf O O Hf O Hf O Hf O O O O Hf O O O Hf O O O O Hf O O O O B B O B B O P O P B O O O B O O O O", "tags": "0111010000010110100011110101010100000000111101111010001110010101110110011122112221212211122212112211221222211112112111221212121112222212112211211111111111111111111111", "positions_angstrom": [[0.079, 10.281, 7.672], [7.636, 4.467, 14.37], [7.806, 6.257, 11.867], [0.896, 3.444, 9.774], [1.404, 2.57, 7.468], [5.276, 6.525, 10.396], [5.028, 10.358, 7.037], [2.867, 2.865, 5.358], [10.083, 4.404, 7.692], [9.795, 4.608, 6.081], [2.537, 8.238, 8.441], [6.41, 5.726, 11.251], [1.362, 2.436, 5.847], [6.82, 2.803, 11.73], [4.849, 1.642, 10.568], [9.0, 10.304, 5.513], [7.841, 7.881, 11.614], [5.268, 10.115, 8.616], [1.043, 3.939, 8.268], [8.203, 4.44, 5.729], [8.571, 9.255, 9.413], [4.19, 7.229, 11.425], [9.238, 2.943, 11.167], [0.747, 8.827, 10.228], [4.459, 1.349, 6.733], [2.21, 8.814, 12.462], [0.972, 0.906, 5.457], [3.954, 9.803, 10.871], [0.024, 10.211, 6.035], [0.845, 4.677, 12.146], [4.045, 9.175, 6.504], [5.221, 2.632, 11.788], [6.815, 3.069, 7.512], [0.403, 8.743, 5.514], [2.076, 5.134, 7.874], [9.358, 0.05, 8.725], [3.682, 5.298, 8.095], [0.218, 3.483, 5.32], [10.279, 6.094, 5.631], [7.656, 1.917, 5.394], [3.726, 8.676, 11.958], [0.181, 7.259, 12.329], [7.814, 5.801, 13.462], [10.294, 9.912, 12.417], [0.621, 7.326, 6.254], [4.325, 5.52, 9.578], [6.222, 1.763, 15.355], [5.163, 10.602, 10.147], [6.546, 10.06, 10.83], [2.228, 7.192, 6.043], [0.714, 8.707, 11.846], [4.264, 2.882, 6.204], [7.805, 0.562, 6.258], [8.265, 0.832, 7.804], [8.262, 2.449, 12.303], [4.417, 3.997, 12.01], [6.172, 7.703, 9.655], [6.435, 10.212, 6.254], [4.238, 3.925, 7.462], [0.192, 5.918, 11.382], [4.31, 6.599, 7.342], [9.107, 5.65, 11.128], [3.308, 7.849, 7.052], [0.105, 2.313, 10.609], [1.142, 7.696, 9.11], [10.114, 0.962, 9.871], [7.058, 3.302, 5.942], [7.309, 8.718, 10.296], [1.049, 6.335, 10.056], [5.545, 3.432, 5.325], [0.199, 7.421, 7.838], [8.481, 3.259, 13.704], [10.049, 7.609, 19.641], [1.068, 2.255, 11.947], [4.468, 4.128, 21.794], [0.586, 4.13, 23.268], [6.042, 9.526, 19.21], [3.668, 7.949, 17.653], [5.884, 5.882, 21.311], [3.354, 5.877, 21.506], [3.028, 0.626, 23.316], [4.387, 5.893, 17.79], [7.132, 2.377, 22.894], [0.814, 5.894, 19.225], [8.605, 5.878, 21.506], [7.133, 9.376, 22.894], [5.264, 9.118, 17.541], [2.817, 9.848, 18.169], [10.002, 5.784, 17.68], [8.277, 7.626, 23.318], [5.837, 4.13, 23.266], [5.881, 2.38, 21.309], [3.62, 3.882, 17.603], [1.883, 9.375, 22.896], [7.543, 2.163, 17.327], [10.057, 4.103, 19.665], [1.883, 5.876, 22.896], [4.47, 7.628, 21.795], [10.27, 9.439, 17.679], [6.407, 8.66, 14.967], [1.883, 2.377, 22.894], [0.587, 0.63, 23.267], [8.065, 4.558, 15.935], [9.72, 4.128, 21.794], [9.719, 7.629, 21.794], [0.586, 7.632, 23.27], [0.632, 2.381, 21.31], [10.027, 2.362, 17.711], [10.035, 0.636, 19.637], [8.982, 7.624, 17.808], [5.843, 5.83, 19.181], [3.355, 9.376, 21.506], [3.627, 4.152, 15.729], [8.832, 4.062, 17.739], [8.278, 0.626, 23.317], [1.905, 4.28, 18.652], [8.801, 0.448, 17.991], [4.719, 4.013, 19.602], [3.028, 7.624, 23.319], [3.354, 2.379, 21.505], [7.894, 9.134, 18.573], [8.604, 9.378, 21.506], [3.83, 4.713, 13.809], [3.029, 4.127, 23.32], [2.073, 7.522, 19.082], [9.718, 0.628, 21.793], [4.527, 0.676, 19.49], [6.169, 2.453, 19.254], [7.285, 4.104, 19.082], [4.468, 0.628, 21.793], [5.836, 0.632, 23.267], [0.634, 5.882, 21.312], [8.605, 2.379, 21.504], [5.836, 7.631, 23.27], [1.048, 9.375, 19.237], [0.633, 9.381, 21.31], [5.072, 1.895, 13.309], [1.951, 7.036, 16.525], [7.133, 5.876, 22.896], [5.883, 9.381, 21.311], [4.929, 7.68, 19.642], [7.391, 6.553, 18.272], [8.279, 4.126, 23.318], [0.939, 2.384, 19.198], [6.025, 3.883, 14.3], [2.797, 1.942, 18.146], [5.312, 2.657, 17.369], [2.033, 0.658, 19.847], [6.373, 2.205, 16.606], [1.406, 3.466, 12.534], [4.664, 8.915, 13.312], [3.111, 0.664, 18.85], [5.752, 2.482, 14.3], [8.024, 10.283, 16.094], [5.043, 7.988, 14.487], [7.219, 0.776, 19.382], [7.906, 9.065, 15.203], [9.113, 10.249, 12.963], [4.024, 8.155, 15.593], [2.442, 6.266, 14.17], [2.293, 3.522, 13.545], [2.209, 6.706, 15.325], [8.452, 0.893, 12.747], [8.54, 9.311, 13.842], [5.189, 6.542, 14.114], [8.574, 7.854, 15.832]]}, "run_times": ["melt and quench of 2 cells with the learned potential PET-MAD, 64 runs (166 atoms): 1,981 to 5,864 s each on 4 vCPUs (AMD EPYC, Intel Xeon).", "r²SCAN relaxation, 127 runs (166 atoms): 99 to 917 s each on 16 vCPUs (AMD EPYC, Intel Xeon).", "HSE06 single point, 4 runs (166 atoms): 399 to 1,049 s each on 16 vCPUs (AMD EPYC, Intel Xeon)."]}